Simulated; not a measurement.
{"formula": "Tl3CoCl5", "space_group": "I4/mcm", "property": "effective masses", "method": {"name": "r²SCAN+U+rVV10 without spin–orbit coupling or phonons, as the bare bands' conductivity masses, averaged over each edge's carriers at 300 K", "program": "The DFT code and BoltzTraP2 26.3.1"}, "notes": ["A carrier's mass is the harmonic mean over directions.", "The distance to the next band is the least at one k-point, among the states within 0.1 eV of the edge.", "Spin–orbit coupling on its heavy atoms can change the masses markedly.", "Spin–orbit coupling splits a degenerate valence top, and can make the holes' density-of-states mass lighter.", "The moments are held in their order, which a real crystal may have lost at 300 K. Another order, even of nearly the same energy, can halve or double a heavy mass.", "These masses can depend strongly on the U, and with the same U two codes differed by a quarter in one of our tests. Real carriers in such a crystal may hop as small polarons, which are left out.", "Coordinates of k are in the reciprocal axes of the conventional cell.", "The remaining notes are on the crystal's structure and ground state.", "In our tests on five chlorides and bromides, the gap in r²SCAN with a U was up to 1.5 eV too narrow.", "r²SCAN+U+rVV10 can choose the wrong magnetic order, or give one to a crystal that really has none."], "caution": "Some of these results are doubtful; see the notes after them.", "structure": {"cell": {"a": 8.222, "c": 14.502}, "sites": [["Tl", "4a", 0, 0, 0.25], ["Tl", "8h", 0.1559, 0.6559, 0], ["Co", "4b", 0, 0.5, 0.25], ["Cl", "4c", 0, 0, 0], ["Cl", "16l", 0.1548, 0.6548, 0.3453]], "relaxed_in": "r²SCAN+U+rVV10 (U = 2.3 eV on Co)", "starting_structure": "a measured one from the Crystallography Open Database"}, "values": {"electron_mass_mₑ": 5.0, "electron_masses_by_direction_mₑ": {"in the ab plane": 4.6, "along c": 5.9}, "electron_density_of_states_mass_mₑ": 3.3, "effective_density_of_conduction_states_at_300_K_per_cm3": 1.5e+20, "conduction_bottom_at": "Γ", "distance_to_the_next_conduction_band_of_its_spin_eV": 0.07, "hole_mass_mₑ": 1.6, "hole_masses_by_direction_mₑ": {"in the ab plane": 1.1, "along c": 14}, "hole_density_of_states_mass_mₑ": 5.0, "effective_density_of_valence_states_at_300_K_per_cm3": 2.8e+20, "valence_top_at": "zone-boundary point k = (0, 0, 1)", "distance_to_the_next_valence_band_of_its_spin_eV": 0.0}, "ground_state": {"method": "r²SCAN+U+rVV10", "program": "dft", "energy_above_hull_meV_per_atom": 3, "magnetic_order": "antiferromagnetic"}, "notes_on_the_results": {"notes": ["Two bands of one spin meet at the valence top."], "on_the_method": {"known_error": "We have no test on magnets or on bands as narrow as its electrons', whose masses depend strongly on the functional and the U, and whose real carriers often hop as small polarons."}}, "run_times": {"this_property": ["r²SCAN+U+rVV10 single point with band energies, 7 runs (18 atoms, 75 k-points, spin-polarised): from 14 s (bands at 1 k-point) to 2.3 min (bands at 320 k-points) on 16 vCPUs (AMD EPYC), summing to 9.7 min.", "BoltzTraP2, band interpolation and Boltzmann transport (18 atoms, 12 bands, 504 irreducible k-points): 17 s on 4 vCPUs (AMD EPYC).", "Together these used 2.6 vCPU-hours."]}}